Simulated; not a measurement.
{"formula": "YAg2F6", "space_group": "C2/m", "property": "effective masses", "method": {"name": "r²SCAN without spin–orbit coupling or phonons, as the bare bands' conductivity masses, averaged over each edge's carriers at 300 K", "program": "The DFT code and BoltzTraP2 26.3.1"}, "notes": ["A carrier's mass is the harmonic mean over directions.", "The distance to the next band is the least at one k-point, among the states within 0.1 eV of the edge.", "A density-of-states mass is that of one band with both spins which would hold as many carriers.", "The moments are held in their order, which a real crystal may have lost at 300 K. Another order, even of nearly the same energy, can halve or double a heavy mass.", "Values are capped at 50 mₑ. A heavier mass is only rough, and the interpolation's noise can make it far too light.", "Coordinates of k are in the reciprocal axes of the conventional cell.", "The remaining notes are on the crystal's structure and ground state.", "r²SCAN can choose the wrong magnetic order, or give one to a crystal that really has none."], "caution": "Some of these results are doubtful; see the notes after them.", "values": {"electron_mass_mₑ": 19, "electron_masses_by_direction_mₑ": {"at 2° from the normal to the bc plane": 7.3, "at 2° from c": "over 50", "along b": "over 50"}, "electron_density_of_states_mass_mₑ": 15, "effective_density_of_conduction_states_at_300_K_per_cm3": 1.5e+21, "conduction_bottom_at": "near k = (0.73, 0, −0.69)", "distance_to_the_next_conduction_band_of_its_spin_eV": 3.03, "distance_to_the_conduction_bottom_of_the_other_spin_eV": 3.0, "hole_mass_mₑ": 6.5, "hole_masses_by_direction_mₑ": {"normal to the ab plane": 4.1, "along a": 6.5, "along b": 16}, "hole_density_of_states_mass_mₑ": 5.7, "effective_density_of_valence_states_at_300_K_per_cm3": 3.4e+20, "valence_top_at": "near k = (1, 0.33, 0)", "distance_to_the_next_valence_band_of_its_spin_eV": 0.3, "distance_to_the_valence_top_of_the_other_spin_eV": 0.33}, "structure": {"cell": {"a": 12.171, "b": 3.944, "c": 7.149, "beta": 124.89}, "sites": [["Ag", "4i", 0.1753, 0, 0.6305], ["Y", "2a", 0, 0, 0], ["F", "4i", 0.0237, 0, 0.7069], ["F", "4i", 0.2035, 0, 0.3305], ["F", "4i", 0.3864, 0, 0.9633]], "relaxed_in": "r²SCAN", "starting_structure": "a calculated one from the Alexandria database"}, "ground_state": {"method": "r²SCAN", "program": "dft", "energy_above_hull_meV_per_atom": 95, "magnetic_order": "ferromagnetic", "kind_of_order_is_decided_in_this_method": false}, "notes_on_the_results": {"notes": ["Electrons, whose edge lies at a point near k = (0.73, 0, −0.69): 7.34 mₑ at 2° from the normal to the bc plane, 93 at 2° from c and 110 along b, with a harmonic mean of 19.2. Their density-of-states mass, that of one band with both spins which would hold as many carriers as all their valleys do, is 15.3 mₑ. At the edge's own wavevector, the next band of its spin lies 4.68 eV higher. Among the states within 0.1 eV of the edge, that vertical distance falls to about 3.03 eV. The other spin's edge lies about 3.00 eV higher.", "HSE06 puts the conduction bottom at zone-boundary point k = (1, 0, 0), so the electrons' masses may differ from these.", "The gap of these bands, 0.39 eV, is well under HSE06's, 0.86, so their edges may be other states than the real ones, or have other shapes.", "The remaining notes are on the crystal's structure and ground state.", "The magnetic order is undecided, since the lowest states are too close to rank with confidence.", "The gap depends on the order: in r²SCAN and on the same k-points, another state, with opposed spins and no net moment, has a gap that is 0.09 eV wider.", "Without a U, the gap in r²SCAN of a compound with moments on an open d shell can be several times too narrow."], "on_the_method": {"known_error": "We have no test on magnets or on bands as narrow as its electrons' and holes', whose masses depend strongly on the functional, and whose real carriers often hop as small polarons."}}, "run_times": {"this_property": ["r²SCAN single point with band energies, 5 runs (9 atoms, 512 k-points, spin-polarised): from 12 s (bands at 2 k-points) to 29 s (bands at 302 k-points) on 16 vCPUs (AMD EPYC), summing to 1.8 min.", "BoltzTraP2, band interpolation and Boltzmann transport (9 atoms, 5 bands, 381 irreducible k-points): 6 s on 4 vCPUs (AMD EPYC).", "Together these used 28 vCPU-minutes."]}}